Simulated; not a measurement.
{"formula": "Hf2Ag3In2", "space_group": "C2/m", "property": "optical response and colour of a metal", "method": {"name": "r²SCAN", "program": "dft", "known_error": "In our tests on 21 metals, its reflectance near 633 nm missed the measured one by 4 percentage points in the median, but by 19 to 28 in copper, TiN and AuAl₂, and in an earlier test by 38 in VN."}, "notes": ["The spectrum is that of independent particles, without local fields or spin–orbit coupling. The free electrons' damping isn't calculated, but taken as 0.1 eV. The transitions between bands are smeared by 0.1 eV, and their lifetimes, which would smooth peaks and dips, are left out.", "A reflectance is a flat surface's at normal incidence, and the colour is that of its mirror reflection in daylight. They and ε are means over polarisations. The film is free-standing and has that mean ε, and the sunlight is AM1.5G. The sphere is far smaller than the wavelength, and a value for a range is a mean over photon energy.", "r²SCAN puts the filled d bands of Ag too high, so any transitions from them begin too low, in a true metal by some tenths of an eV.", "The lowest plasmon is taken as the first energy at which ε₁ rises through zero with an ε₂ under 2, or under 5 if that zero is sharp. The strongest peak of energy loss can lie far higher. Over 8 eV ε₁ often grazes zero, so the plasmon can be many eV wide, and another zero could have counted. Its energy hasn't been tested against measurement."], "structure": {"cell": {"a": 10.806, "b": 3.262, "c": 7.886, "beta": 96.78}, "sites": [["Hf", "4i", 0.1371, 0, 0.4261], ["Ag", "2a", 0, 0, 0], ["Ag", "4i", 0.2983, 0, 0.8673], ["In", "4i", 0.4074, 0, 0.2602]], "relaxed_in": "r²SCAN", "starting_structure": "a calculated one from the Alexandria database"}, "values": {"unscreened_plasma_energy_of_free_electrons_eV": 3.58, "least_unscreened_plasma_energy_over_polarisations_eV": 3.23, "polarisation_of_plasmon_and_onset": "in the direction in which the crystal conducts best", "lowest_plasmon_eV": 12.11, "interband_onset_eV": null, "reflectance_percent": {"450 nm": 53, "550 nm": 57, "633 nm": 55, "650 nm": 56}, "permittivity_at_633_nm": {"ε1": -0.76, "ε2": 22}, "interband_ε2": {"0.5 eV": 56, "0.75 eV": 48, "1 eV": 34, "1.25 eV": 30, "1.5 eV": 28, "2 eV": 21, "3 eV": 15, "5 eV": 7.9}, "plasmonic_quality_−ε1/ε2_at_633_nm": 0.03, "colour_CIELAB": {"L*": 79, "a*": -2, "b*": 2, "C*": 3}, "sunlight_absorbed_by_an_opaque_piece_percent": 41, "daylight_through_a_10_nm_film_percent": 21, "width_of_hyperbolic_range_eV": 0.0, "absorption_of_a_small_sphere_in_water_um2_per_um3": {"400 to 700 nm": 14, "700 to 1350 nm": 4.9}, "mean_interband_ε2_from_800_to_2500_nm": 38}, "ground_state": {"method": "r²SCAN", "program": "dft", "energy_above_hull_meV_per_atom": 71, "magnetic_order": "none"}, "notes_on_the_results": {"notes": ["The free electrons' plasma energy is 3.58 eV (3.8 along b, 3.6 at 22° from a and 3.2 at 15° from c). The plasmon is given for light polarised in the direction in which the crystal conducts best. With the transitions between bands, the lowest plasmon lies at 12.11 eV, where that polarisation's ε₁ rises through zero and ε₂, with the free electrons' part, is 1.1.", "For light polarised in the direction in which the crystal conducts best, the ε₂ of the transitions between bands is already over 1 at 0.3 eV, the lowest energy that is looked at, so no onset is given. A clear window, in which it stays under 1 just above the plasmon, is looked for only where the plasmon lies under 5 eV.", "At 633 nm, by axis, ε is −4.5 + 24i at 36° from a, −0.57 + 23i along b and 2.8 + 18i at 29° from c. Depending on the polarisation, the reflectance runs from 50 to 60%, a contrast of 11 points by the unrounded values.", "The absorption of a small sphere of it in water has no strong, clear peak between 0.5 and 5 eV, but rises to 68 μm² per μm³ by 5 eV. The sphere's plasmon needs ε₁ near −3.5 and a small ε₂.", "From 0.68 eV to 3.19 eV, ε₁ is negative for one polarisation and positive for another. But to count as hyperbolic it has to be larger in size than ε₂ in both, and no such range is 0.05 eV wide. Within that stretch it comes nearest at 2.68 eV, where ε is −5.6 + 16i along b and 4.1 + 14i at 11° from c."]}, "run_times": {"this_property": ["r²SCAN single point with independent-particle optics (7 atoms, 432 k-points, 216-point k-mesh for the optics, 120 bands, k·p interpolation between the k-points): 2.0 min on 4 vCPUs (AMD EPYC)."]}}